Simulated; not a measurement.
{"formula": "Gd3YO6", "space_group": "R-3", "property": "lattice thermal conductivity", "of": {"temperature_K": 300}, "method": {"name": "the phonons' Boltzmann equation with three-phonon, four-phonon and isotope scattering but none by spins, and wave-like tunnelling between branches, on forces from r²SCAN", "program": "The DFT code, phono3py 4.13 and FourPhonon 1.3, with our own scripts for the force constants", "known_error": "In our test of r²SCAN near 300 K on 44 crystals that are bonded in three dimensions, it lay typically 13% above single crystals' measured values and 50% above polycrystals', and one in ten was off by a factor of 2. None of those was a metal or a magnet, or held hydrogen."}, "notes": ["Gd and Y are ordered here on sites with like surroundings, over which a real sample may mix them at random. The conductivity is the ordered model's. Scattering by disorder is left out, so the disordered alloy's may be several times lower, above all where it mixes unlike masses.", "The conductivity is a mean over directions, for the perfect lattice as it is at 0 K, whether or not that survives to this temperature.", "The force constants were fitted to the forces in 70 randomly displaced supercells, with Born charges found by perturbation theory with PBEsol, on the crystal as relaxed in that.", "The forces are those of the antiferromagnetic state that was calculated, at 0 K. Heat that the spins carry is left out, and so is their scattering of phonons. That scattering would lower the lattice's part, above all where the spins are disordered. In our test at 300 K, MnF₂, MnO and MnTe, and NiO and Fe₂O₃ with a U, came out at 0.7 to 1.4 times their measured conductivities, but Cr₂O₃ at 3.4 times.", "The strongest bonds set the cubic forces' share, which says little of a loosely held atom.", "The carriers' medians are weighted by the heat that each mode carries, and that of the free path needn't be the product of the other two. These medians follow whichever modes still carry the heat, so more scattering can raise them.", "Branches are counted from the lowest at each wavevector.", "The phonons' mesh has 375 wavevectors, and a listed mode's share of the heat is that of all its equivalent wavevectors together. The modes nearest Γ also stand for the longer waves that the mesh misses, so their shares, and those of the lowest frequencies, depend on the mesh.", "Tunnelling between branches is in the conductivity, and is left out of the shares of the heat and of the medians.", "The grains' walls are taken to scatter every phonon. The values by axis within one grain have the bulk crystal's tunnelling.", "An element's sites are numbered in the order in which the structure lists them.", "The heat capacity and the diffusivity too are the vibrations' alone.", "Wavevectors q are in the reciprocal axes of the conventional cell.", "The remaining notes are on the crystal's structure and ground state.", "The gap in r²SCAN is typically 20 to 30% too narrow, by our tests.", "r²SCAN can choose the wrong magnetic order, or give one to a crystal that really has none."], "structure": {"cell": {"a": 9.727, "c": 11.405}, "sites": [["Gd", "18f", 0.0386, 0.2658, 0.2096], ["Y", "3a", 0, 0, 0], ["Y", "3b", 0, 0, 0.5], ["O", "18f", 0.0279, 0.1868, 0.8719], ["O", "18f", 0.0269, 0.2168, 0.4036]], "relaxed_in": "r²SCAN", "starting_structure": "a calculated one from the Materials Project"}, "values": {"conductivity_W_per_m_K": 10, "conductivity_by_axis_W_per_m_K": {"a": 10, "b": 10, "c": 9.5}, "isotopically_pure_conductivity_W_per_m_K": 10, "conductivity_in_100_nm_grains_W_per_m_K": 5.0, "conductivity_by_axis_within_one_100_nm_grain_W_per_m_K": {"a": 5.1, "b": 5.1, "c": 4.7}, "frequency_below_which_heat_is_carried_in_100_nm_grains_cm-1": {"50%": 70, "90%": 149}, "percent_of_heat_by_the_lowest_three_branches_in_100_nm_grains": 63, "lattice_thermal_diffusivity_mm2_per_s": 4.6, "isochoric_heat_capacity_MJ_per_m3_K": 2.2, "heat_carriers": {"median_free_path_nm": 110, "median_speed_km_per_s": 2.7, "median_lifetime_ps": 37, "percent_of_heat_capacity_that_carries_half_the_heat": 0.6}, "frequency_below_which_heat_is_carried_cm-1": {"50%": 51, "90%": 110}, "percent_of_heat_by_frequency_cm-1": {"0 to 20": 5, "20 to 40": 28, "40 to 60": 32, "60 to 80": 14, "80 to 100": 9, "100 to 120": 3, "120 to 140": 3, "140 to 160": 2, "over 160": 4}, "percent_of_heat_by_branch": {"1": 28, "2": 30, "3": 22, "4": 4, "5": 3, "6": 1, "7 to 60": 12}, "modes_that_carry_the_most_heat": [{"branch": 3, "at": "q = (1/5, 0, 0)", "equivalent_wavevectors": 6, "frequency_cm-1": 45, "speed_km_per_s": 5.5, "lifetime_ps": 49, "percent_of_heat": 6.4}, {"branch": 2, "at": "q = (1/5, 0, 0)", "equivalent_wavevectors": 6, "frequency_cm-1": 25, "speed_km_per_s": 3.1, "lifetime_ps": 130, "percent_of_heat": 5.6}, {"branch": 1, "at": "q = (1/5, 0, 0)", "equivalent_wavevectors": 6, "frequency_cm-1": 22, "speed_km_per_s": 2.7, "lifetime_ps": 160, "percent_of_heat": 5.1}, {"branch": 3, "at": "q = (0, 1/5, 1/5)", "equivalent_wavevectors": 6, "frequency_cm-1": 55, "speed_km_per_s": 5.4, "lifetime_ps": 40, "percent_of_heat": 4.0}, {"branch": 3, "at": "q = (1/5, 0, 1/5)", "equivalent_wavevectors": 6, "frequency_cm-1": 55, "speed_km_per_s": 5.4, "lifetime_ps": 33, "percent_of_heat": 3.2}, {"branch": 2, "at": "q = (1/5, 0, 1/5)", "equivalent_wavevectors": 6, "frequency_cm-1": 31, "speed_km_per_s": 3.0, "lifetime_ps": 100, "percent_of_heat": 3.2}, {"branch": 1, "at": "q = (0, 0, 1/5)", "equivalent_wavevectors": 2, "frequency_cm-1": 17, "speed_km_per_s": 2.9, "lifetime_ps": 300, "percent_of_heat": 2.5}, {"branch": 2, "at": "q = (0, 0, 1/5)", "equivalent_wavevectors": 2, "frequency_cm-1": 17, "speed_km_per_s": 2.9, "lifetime_ps": 300, "percent_of_heat": 2.5}], "heat_capacity_weighted_anharmonic_linewidth_percent_of_frequency": 1.7, "cubic_forces_at_classical_thermal_displacements_percent_of_harmonic": 14, "four_phonon_percent_of_heat_carrying_phonons_scattering": 3, "tunnelling_percent_of_conductivity": 4}, "ground_state": {"method": "r²SCAN", "program": "dft", "energy_above_hull_meV_per_atom": 15, "magnetic_order": "antiferromagnetic"}, "notes_on_the_results": {"notes": ["The conductivity would be 3% higher without four-phonon scattering, and unchanged in the relaxation-time approximation.", "Our own correction for the longest sound waves, which phono3py's mesh samples poorly, gives 16% of the conductivity.", "Tunnelling isn't calculated again for the mean values without four-phonon scattering, with one isotope of each element and in grains, but is held at 0.37 W/(m K).", "By the fitted force constants, the lowest optical mode at Γ is 77 cm⁻¹, with 76% of its kinetic energy on Gd, 13% on Y (12% on Y1) and 12% on O; and the lowest mode of the waves that double the cell, at q = (1/2, 0, 1/2), is 58 cm⁻¹, with 75% of its kinetic energy on Gd, 14% on Y (14% on Y2) and 11% on O.", "A separate calculation of its harmonic spectrum, by frozen waves, found no imaginary mode at its own wavevectors."]}, "run_times": {"this_property": ["Drawing of randomly displaced supercells: 3 s on 4 vCPUs (Intel Xeon).", "r²SCAN single point, 68 runs (spin-polarised): from 18 s (60 atoms, 4 k-points) to 2.0 min (100 atoms, 4 k-points) on 16 vCPUs, summing to 48 min.", "r²SCAN single point (100 atoms, 2×2×2 k-mesh, spin-polarised): 4.9 min on 4 vCPUs (Intel Xeon 6975P-C).", "r²SCAN single point, 5 runs (100 atoms, 4 k-points, spin-polarised): 4 s each on one H100 GPU, summing to 19 s.", "PBEsol single point (20 atoms, 32 k-points, spin-polarised): 21 s on 4 vCPUs (AMD EPYC).", "PBEsol single point (20 atoms, 128 k-points, spin-polarised): 12 s on 16 vCPUs (AMD EPYC).", "PBEsol relaxation (20 atoms, 32 k-points, spin-polarised, 5 steps): 10 s on 16 vCPUs (AMD EPYC).", "PBEsol single point with band energies, 2 runs (20 atoms, 128 k-points, spin-polarised): 19 s (bands at 10 k-points) and 38 s (bands at 55 k-points) on 16 vCPUs (AMD EPYC).", "PBEsol DFPT permittivity and Born charges with their ground state (20 atoms, 32 k-points, 144-point k-mesh for the field's response in a reduced basis, spin-polarised): 4.2 min on 16 vCPUs (AMD EPYC).", "phono3py and FourPhonon, phonon Boltzmann transport with three-phonon scattering and randomly sampled four-phonon processes, after a fit of force constants to given forces (20 atoms, 375 three-phonon q-points): 4.0 min on 16 vCPUs (Intel Xeon).", "Together these used 16 vCPU-hours and 19 s of an H100."]}}